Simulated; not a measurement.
{"formula": "BaRuF6", "space_group": "P-1", "property": "a calculation that gave no result", "of": {"calculation": "magnetocrystalline anisotropy", "settings": {"functional": "r2SCAN", "self-consistent": false}}, "method": {"name": "magnetocrystalline anisotropy, for the crystal as relaxed in r²SCAN", "program": "dft"}, "notes": ["The remaining notes are on the crystal's structure and ground state.", "r²SCAN can choose the wrong magnetic order, or give one to a crystal that really has none."], "caution": "The crystal's structure or ground state is in some doubt; see the notes after the results.", "structure": {"cell": {"a": 4.824, "b": 4.858, "c": 5.02, "alpha": 97.83, "beta": 98.12, "gamma": 98.01}, "sites": [["Ba", "1a", 0, 0, 0], ["Ru", "1h", 0.5, 0.5, 0.5], ["F", "2i", 0.1774, 0.272, 0.5731], ["F", "2i", 0.2637, 0.5683, 0.1764], ["F", "2i", 0.429, 0.8266, 0.7348]], "relaxed_in": "r²SCAN", "starting_structure": "a calculated one from the Alexandria database"}, "ground_state": {"method": "r²SCAN", "program": "dft", "energy_above_hull_meV_per_atom": 0, "magnetic_order": "ferromagnetic", "kind_of_order_is_decided_in_this_method": false}, "notes_on_the_results": {"notes": ["The anisotropy is not settled, since second variation couldn't be solved, and self-consistent runs alone aren't made for an order of so low a symmetry. The finest k-mesh has 168 points, with a smearing of 0.05 eV.", "The remaining notes are on the crystal's structure and ground state.", "The crystal's relaxation began in space group R-3 with 8 atoms in the primitive cell, and didn't keep that symmetry.", "The magnetic order is undecided, since the lowest states are too close to rank with confidence.", "Without a U, the gap in r²SCAN of a compound with moments on an open d shell can be several times too narrow.", "The ground state leaves out spin–orbit coupling, which is strong on Ru, and can change or remove the moments, and with them the order and any gap."]}, "run_times": {"this_calculation": ["r²SCAN single point with force-theorem magnetic anisotropy, stopped by an error (8 atoms, 168 k-points, spin-polarised): 27 s on 16 vCPUs (AMD EPYC).", "r²SCAN single point (8 atoms, 168 k-points, spin-polarised): 49 s on 4 vCPUs (AMD EPYC).", "pymatgen, Ewald sums of magnetic dipoles: 1 s on 4 vCPUs (AMD EPYC).", "Together these used 11 vCPU-minutes."]}}